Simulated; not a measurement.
{"stack_from_the_bottom_up": "Mo(110) | Ir(111), with about 50% of the two first planes' atoms exchanged", "subject": "The electrical resistance and the adhesion of a join of two conductors whose first planes are mixed, as at the floor of a via in a chip's wiring.", "series": ["Joins of Mo(110) and Ir(111) (what changes is the share of the two first planes' atoms that have changed places)"], "method": {"structure": "Plane-wave PAW r²SCAN in our DFT code, at 0 K, with a smooth cutoff centred on 570 eV and no spin–orbit coupling. The slab has 145 atoms and 97 Å², with vacuum beyond it and a dipole correction. Its crystals share one plane lattice, at which each bulk was relaxed along the normal. Each lead's outer planes keep that bulk's spacing, and the upper ones move as one block. The rest was relaxed with 10 k-points in the plane and 0.2 eV of Gaussian smearing, without spin.", "search": "The learned potentials PET-MAD-XS and PET-MAD proposed forms, in 360 relaxations and short anneals. Those varied each crystal's translation and twin, and the number of each lead's atoms at its face (by whole formula units), which come from or go to its bulk. 2 of 2 independent searches ended within 0.01 J/m² of PET-MAD's lowest. r²SCAN relaxed 7 forms, and in the lowest 7 pairs of atoms were exchanged at random between the two first planes, of 14 and 15 atoms. That was done three times, and the lowest after relaxation is given. The mixing is imposed, and needn't be stable. The faces, their orientation and the repeat were chosen.", "resistance": "Landauer transmission at zero bias between two semi-infinite perfect crystals, from plane-wave PAW DFT in our DFT code, in r²SCAN, PBEsol, LAK (the meta-GGA of Lebeda, Aschebrock and Kümmel) and PBEsol+SOC (with spin–orbit coupling), all on one structure. The junction's potential comes from a slab of 290 atoms, with about 15 Å or more of each crystal, k-points that span 38 Å or more, a Gaussian smearing of 0.1 eV and no search for lower electronic states. Each crystal's potential comes from a bulk run of its own. The plane waves fade out smoothly around 570 eV in r²SCAN, 330 eV in PBEsol, 570 eV in LAK and 330 eV in PBEsol+SOC. The conductance per area, G, is averaged over the electrons' energies at 300 K, with the atoms at rest, and is summed over 50 inequivalent k-points in r²SCAN, on a fixed mesh of 12×8. With G₁ and G₂ the perfect crystals' ballistic conductances, the specific resistance is 1/G − (1/G₁ + 1/G₂)/2, a formula that takes the arriving electrons' directions to be randomised. 1 fΩ m² is 10⁻¹⁵ Ω m².", "adhesion": "The work of adhesion parts two materials. A bare lead is left with a perfect, pure face, for which any atoms come from or go to its bulk. So it includes the energy of unmixing. Each half keeps the stack's plane lattice, and was shaken and relaxed by r²SCAN, with no search for reconstructions. The energies are single points with 18 k-points and 0.15 eV of smearing, extrapolated to none, each with a search for lower electronic states, which tries other magnetic orders in r²SCAN only. PBEsol and RPBE use r²SCAN's structures, scaled evenly to their own mean volume of the two leads."}, "checks_and_errors": {"resistance": "This method missed its lab check. On sharp joins of 27 pairs of elemental metals, the main method differed from the resistances measured in cold, mostly sputtered multilayers by a factor of 1.8 on average, with 16 too high, and several off by over threefold. A magnet counted by a quarter of the sum of its two spins' resistances. Without the 4 pairs that mix most in those samples the mean factor was 1.6. Where two pairs' measurements differ by over 75%, it ordered them rightly 83% of the time. Through a layer of h-BN it was many orders of magnitude under the one measurement, whose transferred sheet may not have been in clean contact. We found no usable measurement for a conducting liner, a residue or a compound's join. As a second code, SIESTA with TBtrans repeated 88 of our smaller junctions in PBEsol, on the same structures and by the same formula. Of those, 53 had a liner or residue, and 81 were drawn at random. It gave no result on 2 more. It hadn't finished 2 more. Our DFT code's whole resistance differed from SIESTA's by a median 1.9%, and by at most 17%.", "adhesion": "Works of adhesion missed our lab check, on 12 similar pairs, nearly all with Cu. Clean cells at 0 K differed from the measurements, most of which were made hot, by 99% of their size on average (10 too high).", "our_tests_of_these_stacks": "In 12 stacks, longer leads with refined k-points moved the resistance by under 4%, but by 9% through graphene. In eight, denser k-points moved the work by under 1%. The other samples show how much the arrangement matters.", "limits": "Each arrangement is one small periodic patch. A small repeat has no widely spaced misfit dislocations, and fixes the crystals' orientation and strain."}, "layers_in_r²SCAN": {"lower Mo": {"crystal": "bcc", "surface_cells": 14, "principal_strains_in_the_plane_percent": [-0.1, -1.1], "strain_along_the_normal_percent": 0.5}, "upper Ir": {"crystal": "fcc", "surface_cells": 15, "principal_strains_in_the_plane_percent": [1.1, 0.1], "strain_along_the_normal_percent": -0.3, "least_angle_between_its_closest_rows_and_those_of_the_crystal_below_deg": 11}, "atoms_added_to_the_lower_and_the_upper_lead's_perfect_face": [0, 0]}, "resistance": {"by_method": {"r²SCAN": {"specific_resistance_fOhm_m2": 1.17, "conductance_per_fOhm_m2": 0.5365, "perfect_crystal's_ballistic_conductance_per_fOhm_m2": {"lower Mo": 1.17, "upper Ir": 1.89}, "percent_of_channels_reflected": {"lower Mo": 54.0, "upper Ir": 71.6}, "percent_that_must_reflect_for_want_of_a_channel_at_the_same_wavevector_of_this_cell": {"lower Mo": 0.0, "upper Ir": 38.0}, "change_in_the_resistance_on_every_other_k_point_percent": 1.0}, "PBEsol": {"specific_resistance_fOhm_m2": 1.12, "conductance_per_fOhm_m2": 0.5558, "perfect_crystal's_ballistic_conductance_per_fOhm_m2": {"lower Mo": 1.21, "upper Ir": 1.91}, "percent_of_channels_reflected": {"lower Mo": 53.9, "upper Ir": 70.9}, "percent_that_must_reflect_for_want_of_a_channel_at_the_same_wavevector_of_this_cell": {"lower Mo": 0.0, "upper Ir": 37.0}, "change_in_the_resistance_on_every_other_k_point_percent": 1.0}, "LAK": {"specific_resistance_fOhm_m2": 1.24, "conductance_per_fOhm_m2": 0.5131, "perfect_crystal's_ballistic_conductance_per_fOhm_m2": {"lower Mo": 1.13, "upper Ir": 1.85}, "percent_of_channels_reflected": {"lower Mo": 54.5, "upper Ir": 72.3}, "percent_that_must_reflect_for_want_of_a_channel_at_the_same_wavevector_of_this_cell": {"lower Mo": 0.0, "upper Ir": 39.0}, "change_in_the_resistance_on_every_other_k_point_percent": 0.9}, "PBEsol+SOC": {"specific_resistance_fOhm_m2": 1.15, "conductance_per_fOhm_m2": 0.5399, "perfect_crystal's_ballistic_conductance_per_fOhm_m2": {"lower Mo": 1.18, "upper Ir": 1.8}, "percent_of_channels_reflected": {"lower Mo": 54.4, "upper Ir": 70.0}, "percent_that_must_reflect_for_want_of_a_channel_at_the_same_wavevector_of_this_cell": {"lower Mo": 0.0, "upper Ir": 34.0}, "change_in_the_resistance_on_every_other_k_point_percent": 0.4}}, "range_across_methods_as_percent_of_their_mean": 9.7, "what_it_adds_to_a_via_of_10_by_10_nm_in_r²SCAN_ohm": 11.7, "specific_resistance_if_the_join_scattered_every_electron_at_random_from_r²SCAN's_leads_fOhm_m2": 0.693}, "adhesion": {"lower Mo | upper Ir": {"work_of_adhesion_J_m2": {"r²SCAN": 5.8, "PBEsol": 6.03, "RPBE": 5.0}, "work_functions_of_the_parted_faces_in_r²SCAN_eV": {"lower half": 4.56, "upper half": 5.55}}}, "other_samples": [{"r²SCAN_energy_over_the_given_form_J_m2": 0.121, "r²SCAN_specific_resistance_fOhm_m2": 1.09}, {"r²SCAN_energy_over_the_given_form_J_m2": 0.186, "r²SCAN_specific_resistance_fOhm_m2": 0.981}], "with_copper_for_comparison": {"Cu(111) | Mo(110)": {"specific_resistance_fOhm_m2": {"r²SCAN": 1.46, "PBEsol": 1.39, "LAK": 1.53}, "work_of_adhesion_J_m2": {"r²SCAN": 3.58, "PBEsol": 3.82, "RPBE": 2.85}}, "Cu(111) | Ir(111)": {"specific_resistance_fOhm_m2": {"r²SCAN": 0.486, "PBEsol": 0.488, "LAK": 0.503, "PBEsol+SOC": 0.496}, "work_of_adhesion_J_m2": {"r²SCAN": 3.39, "PBEsol": 3.57, "RPBE": 2.62}}}, "bonds_and_charges_in_r²SCAN": {"lower Mo | upper Ir": {"pairs_of_the_two_materials": {"Mo-Ir": {"shortest_A": 2.54, "within_3.43_A": {"per_nm2": 117.3, "mean_A": 2.75}}}, "atoms_at_the_interface": {"lower Mo": {"Mo": {"atoms": 14, "mean_bader_charge_e": 0.74}}, "upper Ir": {"Ir": {"atoms": 15, "mean_bader_charge_e": -0.68}}}}, "the leads' deeper relaxed planes": {"lower Mo": {"Mo": {"atoms": 28, "mean_bader_charge_e": 0.09}}, "upper Ir": {"Ir": {"atoms": 30, "mean_bader_charge_e": -0.09}}}, "net_bader_charge_e_per_nm2": {"lower Mo": 13.0, "upper Ir": -13.0}}, "structure": {"about": "The relaxed slab. Its first 28 atoms and its next 30 are perfect crystal, which the lower and the upper lead continue.", "cell_A": [[8.1712, 0.0, 0.0], [1.4377, 11.8892, 0.0], [0.0, 0.0, 34.0]], "atoms_A": [["Mo", 6.042, 1.698, 8.74], ["Mo", 6.934, 4.246, 8.74], ["Mo", 7.825, 6.794, 8.74], ["Mo", 8.717, 9.341, 8.74], ["Mo", 0.0, 0.0, 8.74], ["Mo", 0.892, 2.548, 8.74], ["Mo", 1.783, 5.095, 8.74], ["Mo", 2.675, 7.643, 8.74], ["Mo", 3.567, 10.191, 8.74], ["Mo", 3.021, 0.849, 8.74], ["Mo", 3.913, 3.397, 8.74], ["Mo", 4.804, 5.945, 8.74], ["Mo", 5.696, 8.492, 8.74], ["Mo", 6.588, 11.04, 8.74], ["Mo", 7.552, 2.123, 6.5], ["Mo", 8.444, 4.671, 6.5], ["Mo", 1.165, 7.218, 6.5], ["Mo", 2.056, 9.766, 6.5], ["Mo", 1.51, 0.425, 6.5], ["Mo", 2.402, 2.972, 6.5], ["Mo", 3.294, 5.52, 6.5], ["Mo", 4.186, 8.068, 6.5], ["Mo", 5.077, 10.615, 6.5], ["Mo", 4.531, 1.274, 6.5], ["Mo", 5.423, 3.822, 6.5], ["Mo", 6.315, 6.369, 6.5], ["Mo", 7.207, 8.917, 6.5], ["Mo", 8.098, 11.465, 6.5], ["Ir", 7.807, 4.02, 24.376], ["Ir", 5.083, 4.02, 24.376], ["Ir", 2.359, 4.02, 24.376], ["Ir", 1.012, 6.398, 24.376], ["Ir", 6.46, 6.398, 24.376], ["Ir", 3.736, 6.398, 24.376], ["Ir", 2.39, 8.776, 24.376], ["Ir", 7.837, 8.776, 24.376], ["Ir", 5.113, 8.776, 24.376], ["Ir", 3.767, 11.154, 24.376], ["Ir", 9.214, 11.154, 24.376], ["Ir", 6.49, 11.154, 24.376], ["Ir", 3.706, 1.643, 24.376], ["Ir", 0.982, 1.643, 24.376], ["Ir", 6.43, 1.643, 24.376], ["Ir", 1.0, 4.816, 26.589], ["Ir", 6.447, 4.816, 26.589], ["Ir", 3.724, 4.816, 26.589], ["Ir", 2.377, 7.194, 26.589], ["Ir", 7.824, 7.194, 26.589], ["Ir", 5.101, 7.194, 26.589], ["Ir", 3.754, 9.572, 26.589], ["Ir", 9.201, 9.572, 26.589], ["Ir", 6.478, 9.572, 26.589], ["Ir", 3.693, 0.061, 26.589], ["Ir", 0.97, 0.061, 26.589], ["Ir", 6.417, 0.061, 26.589], ["Ir", 5.07, 2.438, 26.589], ["Ir", 2.347, 2.438, 26.589], ["Ir", 7.794, 2.438, 26.589], ["Mo", 1.138, 0.184, 15.498], ["Mo", 3.693, 1.554, 17.687], ["Mo", 3.52, 5.051, 15.443], ["Mo", 3.892, 9.353, 15.611], ["Mo", 6.53, 6.412, 17.667], ["Mo", 5.18, 8.82, 17.772], ["Mo", 6.214, 4.779, 15.506], ["Mo", 3.694, 6.423, 17.658], ["Mo", 6.73, 9.515, 15.542], ["Mo", 0.948, 1.687, 17.707], ["Mo", 9.206, 11.161, 17.748], ["Mo", 0.815, 4.782, 15.575], ["Mo", 1.491, 7.298, 15.468], ["Mo", 5.039, 4.038, 17.777], ["Mo", 2.988, 0.892, 13.199], ["Mo", 3.985, 3.385, 13.238], ["Mo", 4.895, 5.89, 13.12], ["Mo", 5.67, 8.522, 13.187], ["Mo", 6.53, 11.042, 13.183], ["Mo", 6.06, 1.703, 13.223], ["Mo", 7.063, 4.233, 13.166], ["Mo", 7.823, 6.788, 13.404], ["Mo", 8.634, 9.247, 13.183], ["Mo", 9.485, 11.855, 13.231], ["Mo", 0.954, 2.541, 13.217], ["Mo", 1.866, 5.119, 13.175], ["Mo", 2.787, 7.62, 13.282], ["Mo", 3.51, 10.224, 13.245], ["Mo", 4.53, 1.277, 10.98], ["Mo", 5.445, 3.803, 10.956], ["Mo", 6.333, 6.37, 10.976], ["Mo", 7.196, 8.901, 10.976], ["Mo", 8.089, 11.457, 10.975], ["Mo", 7.561, 2.103, 10.974], ["Mo", 8.467, 4.682, 10.99], ["Mo", 1.172, 7.214, 11.009], ["Mo", 2.036, 9.754, 10.997], ["Mo", 1.506, 0.429, 10.989], ["Mo", 2.422, 2.978, 10.952], ["Mo", 3.308, 5.517, 10.964], ["Mo", 4.18, 8.077, 10.979], ["Mo", 5.053, 10.622, 10.963], ["Ir", 2.366, 2.549, 15.498], ["Ir", 6.396, 0.11, 15.467], ["Ir", 6.434, 1.64, 17.744], ["Ir", 1.267, 9.855, 15.513], ["Ir", 2.342, 4.046, 17.717], ["Ir", 7.749, 3.989, 17.722], ["Ir", 5.16, 11.703, 15.48], ["Ir", 5.228, 7.152, 15.454], ["Ir", 0.988, 6.358, 17.807], ["Ir", 7.921, 8.715, 17.65], ["Ir", 5.0, 2.465, 15.575], ["Ir", 2.409, 8.74, 17.727], ["Ir", 7.703, 2.462, 15.442], ["Ir", 6.552, 11.126, 17.739], ["Ir", 3.781, 11.124, 17.715], ["Ir", 5.044, 2.441, 19.916], ["Ir", 2.359, 2.407, 19.895], ["Ir", 7.815, 2.428, 19.946], ["Ir", 6.422, 4.829, 19.889], ["Ir", 3.747, 4.846, 19.893], ["Ir", 1.001, 4.795, 19.988], ["Ir", 7.822, 7.188, 19.964], ["Ir", 5.12, 7.184, 19.857], ["Ir", 2.398, 7.183, 19.97], ["Ir", 9.235, 9.602, 19.959], ["Ir", 6.496, 9.554, 19.936], ["Ir", 3.784, 9.554, 19.935], ["Ir", 0.97, 0.073, 19.871], ["Ir", 6.435, 0.051, 19.954], ["Ir", 3.709, 0.068, 19.939], ["Ir", 6.435, 3.225, 22.21], ["Ir", 3.733, 3.221, 22.195], ["Ir", 0.98, 3.226, 22.189], ["Ir", 7.827, 5.611, 22.195], ["Ir", 5.092, 5.587, 22.18], ["Ir", 2.355, 5.607, 22.191], ["Ir", 1.025, 7.981, 22.226], ["Ir", 6.483, 7.987, 22.184], ["Ir", 3.744, 7.983, 22.183], ["Ir", 2.391, 10.356, 22.204], ["Ir", 7.873, 10.376, 22.194], ["Ir", 5.13, 10.331, 22.181], ["Ir", 2.358, 0.858, 22.184], ["Ir", 7.793, 0.853, 22.169], ["Ir", 5.047, 0.839, 22.206]]}, "run_times": ["r²SCAN relaxation of a bulk crystal, in our DFT code, 2 runs (1 atoms): 5 to 6 s each on 8 vCPUs (AMD EPYC).", "r²SCAN relaxation of the bulk crystals on their common plane lattice, in our DFT code (1 atoms): 53 s on 16 vCPUs (AMD EPYC).", "search for the stack's forms with the learned potentials PET-MAD-XS and PET-MAD, 2 runs (145 atoms): 658 to 772 s each on 16 vCPUs (AMD EPYC).", "r²SCAN relaxation of the stack, in our DFT code, 7 runs (144 to 146 atoms): 42 to 50 s each on one H200.", "r²SCAN single point of a strained bulk crystal, in our DFT code, 2 runs (1 atoms): 34 to 61 s each on 16 vCPUs (AMD EPYC).", "r²SCAN relaxation of the stack, in our DFT code, 2 runs (145 atoms): 848 to 4,482 s each on 32 vCPUs (AMD EPYC, Intel Xeon).", "r²SCAN relaxation of the stack, in our DFT code, which ended unfinished (145 atoms): 3,533 s on 32 vCPUs (AMD EPYC).", "r²SCAN relaxation of the stack, in our DFT code (145 atoms): 27 s on one H100.", "r²SCAN single point, in our DFT code, 3 runs (145 atoms): 123 to 134 s each on one H100.", "r²SCAN relaxation of one of the parted halves, in our DFT code (70 atoms): 12 s on one H200.", "r²SCAN single point, in our DFT code (70 atoms): 46 s on one H200.", "PBEsol relaxation of a bulk crystal, in our DFT code, 2 runs (1 atoms): 5 to 7 s each on 8 vCPUs (AMD EPYC).", "PBEsol single point, in our DFT code (70 atoms): 27 s on one H200.", "RPBE relaxation of a bulk crystal, in our DFT code, 2 runs (1 atoms): 5 to 7 s each on 8 vCPUs (AMD EPYC).", "RPBE single point, in our DFT code (70 atoms): 29 s on one H200.", "r²SCAN relaxation of one of the parted halves, in our DFT code (75 atoms): 524 s on 16 vCPUs (Intel Xeon).", "r²SCAN single point, in our DFT code (75 atoms): 2,719 s on 16 vCPUs (AMD EPYC).", "PBEsol single point, in our DFT code (75 atoms): 1,418 s on 16 vCPUs (Intel Xeon).", "RPBE single point, in our DFT code (75 atoms): 1,361 s on 16 vCPUs (AMD EPYC).", "PBEsol single point, in our DFT code (145 atoms): 60 s on one H100.", "RPBE single point, in our DFT code (145 atoms): 67 s on one H100.", "r²SCAN transmission in our DFT code, 3 runs (290 atoms): 221 to 223 s each on one H100.", "PBEsol transmission in our DFT code (290 atoms): 146 s on one H100.", "LAK transmission in our DFT code (290 atoms): 243 s on one H100.", "PBEsol+SOC transmission in our DFT code (290 atoms): 1,053 s on one H100."]}